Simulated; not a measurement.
{"formula": "NbNi3", "space_group": "Pmmn", "property": "lattice thermal conductivity", "of": {"temperature_K": 300}, "method": {"name": "the phonons' Boltzmann equation with three-phonon, four-phonon and isotope scattering but none by electrons, and wave-like tunnelling between branches, on forces from r²SCAN", "program": "The DFT code, phono3py 4.13 and FourPhonon 1.3, with our own scripts for the force constants", "known_error": "In our test on six metals, against the lattice's part in published calculations that have the electrons' scattering, three came within 15% and three were about 2 to 4 times too high, and four carbides and nitrides that we checked for their high values were 4 to 9 times too high."}, "notes": ["The conductivity is a mean over directions, for the perfect lattice as it is at 0 K, whether or not that survives to this temperature.", "The force constants were fitted to the forces in 140 randomly displaced supercells, without the long-range forces of Born charges, which need a gap.", "In r²SCAN the crystal has no gap, or one of under 0.1 eV. Heat that electrons carry, which is most of a good metal's, is left out, and so is their scattering of phonons. In our test, InAs, InSb and black phosphorus, whose calculated gaps are under 0.1 eV, came within 13% of their measured conductivities. Cu, TiC and θ-TaN came within 15% of the lattice's part in published calculations that have that scattering, but W was 4 times as high. Al was about 2 to 3.5 times as high as published even without it. TiN, HfN, TaC and NbC, which were checked for their high values, were 4 to 9 times as high as published lattice parts.", "The strongest bonds set the cubic forces' share, which says little of a loosely held atom.", "The carriers' medians are weighted by the heat that each mode carries, and that of the free path needn't be the product of the other two. These medians follow whichever modes still carry the heat, so more scattering can raise them.", "Branches are counted from the lowest at each wavevector.", "The phonons' mesh has 1,573 wavevectors, and a listed mode's share of the heat is that of all its equivalent wavevectors together. The modes nearest Γ also stand for the longer waves that the mesh misses, so their shares, and those of the lowest frequencies, depend on the mesh.", "Tunnelling between branches is in the conductivity, and is left out of the shares of the heat and of the medians. Tunnelling isn't calculated again for any figure in grains, with one isotope or without four-phonon scattering.", "The grains' walls are taken to scatter every phonon.", "The heat capacity and the diffusivity too are the vibrations' alone.", "The supercells' electrons are smeared by 0.2 eV, which weakens any anomaly that comes from the Fermi surface.", "Wavevectors q are in the reciprocal axes of the conventional cell."], "values": {"conductivity_W_per_m_K": 14, "conductivity_by_axis_W_per_m_K": {"a": 14, "b": 16, "c": 13}, "isotopically_pure_conductivity_W_per_m_K": 16, "conductivity_in_100_nm_grains_W_per_m_K": 11, "lattice_thermal_diffusivity_mm2_per_s": 4.5, "isochoric_heat_capacity_MJ_per_m3_K": 3.19, "heat_carriers": {"median_free_path_nm": 14, "median_speed_km_per_s": 2.5, "median_lifetime_ps": 7.3, "percent_of_heat_capacity_that_carries_half_the_heat": 6.2}, "frequency_below_which_heat_is_carried_cm-1": {"50%": 124, "90%": 210}, "percent_of_heat_by_frequency_cm-1": {"0 to 50": 16, "50 to 75": 10, "75 to 100": 12, "100 to 125": 14, "125 to 150": 11, "150 to 175": 11, "175 to 200": 12, "200 to 225": 11, "over 225": 4}, "percent_of_heat_by_branch": {"1": 15, "2": 15, "3": 23, "4": 5, "5": 5, "6": 3, "7 to 24": 34}, "modes_that_carry_the_most_heat": [{"branch": 3, "at": "q = (0, 1/11, 0)", "equivalent_wavevectors": 2, "frequency_cm-1": 38, "speed_km_per_s": 6.3, "lifetime_ps": 65, "percent_of_heat": 1.8}, {"branch": 3, "at": "q = (1/13, 1/11, 1/11)", "equivalent_wavevectors": 8, "frequency_cm-1": 64, "speed_km_per_s": 5.7, "lifetime_ps": 22, "percent_of_heat": 1.6}, {"branch": 3, "at": "q = (1/13, 1/11, 0)", "equivalent_wavevectors": 4, "frequency_cm-1": 50, "speed_km_per_s": 5.8, "lifetime_ps": 36, "percent_of_heat": 1.5}, {"branch": 3, "at": "q = (1/13, 0, 0)", "equivalent_wavevectors": 2, "frequency_cm-1": 39, "speed_km_per_s": 6.3, "lifetime_ps": 49, "percent_of_heat": 1.4}, {"branch": 3, "at": "q = (0, 1/11, 1/11)", "equivalent_wavevectors": 4, "frequency_cm-1": 55, "speed_km_per_s": 6.0, "lifetime_ps": 28, "percent_of_heat": 1.3}, {"branch": 3, "at": "q = (0, 0, 1/11)", "equivalent_wavevectors": 2, "frequency_cm-1": 42, "speed_km_per_s": 6.1, "lifetime_ps": 39, "percent_of_heat": 1.2}, {"branch": 3, "at": "q = (1/13, 0, 1/11)", "equivalent_wavevectors": 4, "frequency_cm-1": 54, "speed_km_per_s": 5.8, "lifetime_ps": 26, "percent_of_heat": 1.2}, {"branch": 3, "at": "q = (1/13, 2/11, 1/11)", "equivalent_wavevectors": 8, "frequency_cm-1": 89, "speed_km_per_s": 5.7, "lifetime_ps": 12, "percent_of_heat": 0.7}], "heat_capacity_weighted_anharmonic_linewidth_percent_of_frequency": 0.6, "cubic_forces_at_classical_thermal_displacements_percent_of_harmonic": 14, "four_phonon_percent_of_heat_carrying_phonons_scattering": 10, "tunnelling_percent_of_conductivity": 2}, "structure": {"origin_choice": 2, "cell": {"a": 4.216, "b": 5.062, "c": 4.512}, "sites": [["Nb", "2a", 0.25, 0.25, 0.1505], ["Ni", "2b", 0.25, 0.75, 0.1833], ["Ni", "4e", 0.25, 0.001, 0.6583]], "relaxed_in": "r²SCAN", "starting_structure": "a measured one from the Crystallography Open Database"}, "ground_state": {"method": "r²SCAN", "program": "dft", "energy_above_hull_meV_per_atom": 0, "magnetic_order": "none"}, "notes_on_the_results": {"notes": ["The conductivity would be 13% higher without four-phonon scattering, and 3% lower in the relaxation-time approximation.", "Our own correction for the longest sound waves, which phono3py's mesh samples poorly, gives 6% of the conductivity.", "A separate calculation of its harmonic spectrum, by frozen waves, found no imaginary mode at its own wavevectors."]}, "run_times": {"this_property": ["Drawing of randomly displaced supercells: 1 s on 4 vCPUs (AMD EPYC).", "r²SCAN single point, 144 runs: from 14 s (24 atoms, 48 k-points) to 92 s (40 atoms, 112 k-points) on 16 vCPUs, summing to 76 min.", "phono3py and FourPhonon, phonon Boltzmann transport with three-phonon scattering and randomly sampled four-phonon processes, after a fit of force constants to given forces (8 atoms, 1,573 three-phonon q-points): 4.8 min on 16 vCPUs (AMD EPYC).", "Together these used 21 vCPU-hours."]}}